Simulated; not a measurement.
{"material": "amorphous Zn₃₃Ga₂₈Sn₂₁In₁₈ oxide", "family": "amorphous oxide semiconductors", "design": {"base": "Zn", "second": "Sn", "second_percent": 21, "third": "In", "third_percent": 18, "fourth": "Ga", "fourth_percent": 28}, "nominal_atomic_percent": {"Ga": 11.48, "In": 7.38, "O": 59.02, "Sn": 8.61, "Zn": 13.52}, "method": "The learned potential PET-MAD-S 1.6 cooled 6 melts of about 100 atoms (starting temperature 3100 to 3900 K) at 68 to 86 K/ps, with its pressure corrected to DFT's, to 45% of their starting temperature, and then to 300 K in a few ps. r²SCAN+rVV10 then relaxed each glass's atoms and volume at 0 K. Springs kept the hot anions from pairing. So fast a quench leaves more disorder than a real glass has, and the composition may really crystallise or unmix. VASP then calculated the cells in r²SCAN+rVV10 at one k-point, without spin. A cell counts as relaxed if no force is over 0.15 eV/Å. A learned potential proposes how the ions follow a strain or a field, and directions in which it slides are pinned. That can leave one cell's modulus a fifth too high. The moduli are Voigt's averages, an upper bound. Neighbours are counted within 1.32 times the cation's usual distance to its three nearest anions, and their means are over the cations. The mean bond length averages each kind of bond's median. The formation energy is from the elements' crystals and molecules, whose runs had their own cutoff and k-meshes, with no correction. The electrons' responses are plain r²SCAN's. ε∞ is from our DFT code, by perturbation theory on a 3×3×3 mesh, with the cells as VASP had relaxed them. The ions' part of κ is VASP's, with Born charges from a finite field at one k-point. The spectrum is VASP's, of independent electrons on a 3×3×3 mesh, with the empty bands raised by HSE06's shift. Tauc's line is fitted where α is 30,000 to 200,000 per cm, and no gap is given where it ends well below the cells' lowest transitions. The index is at 633 nm, from our DFT code's ε∞, with that spectrum's dispersion.", "check_against_measurements": {"summary": "Against measurements on dense films and bulk glasses of oxides and oxynitrides, this method's mean error, and its root-mean-square error in a change, were: density 1% low and 5% (45 cases); Young's modulus 18% low and 21% (29 cases); index 1% high and 3% (34 cases); dielectric constant κ 3% low and 37% (76 cases); Tauc gap 13% low and 23% (31 cases, and 1 with no value). Over amorphous materials of all sorts, they were 1% high and 2% for 50 bond lengths, and 1% high and 13% for 53 coordination numbers. No formation energy or thermal conductivity was compared. Those cases had ε∞ from VASP's finite field at one k-point, so the index and κ with our DFT code's ε∞ haven't been compared with measurements.", "properties": {"density": {"bar": "met", "least_change_taken_as_resolved": "12%"}, "Young's modulus": {"bar": "missed, with an error in a change of 21% (23% among films), against a bar of 11% and 64% for predicting no change", "least_change_taken_as_resolved": "26%"}, "refractive index": {"bar": "missed, with an error in a change of 4.1% among films, against a bar of 3.5% and 19% for predicting no change", "least_change_taken_as_resolved": "7%"}, "dielectric constant κ": {"bar": "missed, with an error in a change of 37% (45% among films), against a bar of 15% and 90% for predicting no change", "least_change_taken_as_resolved": "57%"}, "mean bond length": {"bar": "missed, with an error in a change of 2.7% among films, against a bar of 2% and 22% for predicting no change", "least_change_taken_as_resolved": "4%"}, "mean coordination number": {"bar": "missed, with an error in a change of 13% (15% among films), against a bar of 10% and 69% for predicting no change", "least_change_taken_as_resolved": "17%"}}}, "density_g_per_cm3": {"mean": 6.047, "standard_error": 0.063, "cells": 6}, "youngs_modulus_gpa": {"mean": 105.789, "standard_error": 5.312, "cells": 6}, "refractive_index": {"mean": 2.088, "standard_error": 0.009, "cells": 4}, "static_dielectric_constant": {"mean": 14.068, "standard_error": 0.557, "cells": 4}, "mean_coordination": {"mean": 4.951, "standard_error": 0.05, "cells": 6}, "mean_bond_length_angstrom": {"mean": 2.021, "standard_error": 0.006, "cells": 6}, "formation_energy_ev_per_atom": {"mean": -1.775, "standard_error": 0.006, "cells": 6}, "reuss_lower_bound_on_youngs_modulus_gpa": 95.832, "neighbours": {"Ga": {"O": {"number": 4.426, "median_distance_angstrom": 1.882}}, "In": {"O": {"number": 5.705, "median_distance_angstrom": 2.155}}, "O": {"Ga": {"number": 0.853, "median_distance_angstrom": 1.882}, "In": {"number": 0.711, "median_distance_angstrom": 2.155}, "Sn": {"number": 0.839, "median_distance_angstrom": 2.059}, "Zn": {"number": 1.034, "median_distance_angstrom": 2.012}}, "Sn": {"O": {"number": 5.692, "median_distance_angstrom": 2.059}}, "Zn": {"O": {"number": 4.506, "median_distance_angstrom": 2.012}}}, "notes_on_the_results": {"remarks": ["HSE06's highest filled and lowest empty levels at Γ, which may be a defect's, lie 2.43, 2.68, 2.40, 2.57 eV apart in the cells. It puts the six levels on each side of the gap 1.20 eV further apart, on average, than r²SCAN does.", "No Tauc gap is given, since the fitted line ends below the cells' lowest transitions.", "The cells' own indices are 2.064, 2.102, 2.101, 2.086, and those cells' mean density is 6.079 g/cm³."]}, "run_times": ["r²SCAN response to a field in our DFT code, 4 runs (98 to 102 atoms): 27 to 32 s each on one H100."]}